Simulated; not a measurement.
{"formula": "Sr4V3O10", "space_group": "Immm", "property": "vacancy", "of": {"defect": "Sr vacancy", "charge": 0}, "method": {"name": "r²SCAN+U (U = 1 eV on V) supercell, relaxed in a fixed cell", "program": "dft"}, "notes": ["An element's sites are numbered in the order in which the structure lists them.", "The remaining notes are on the crystal's structure and ground state.", "r²SCAN+U can choose the wrong magnetic order, or give one to a crystal that really has none.", "A U can give moments to a compound with one d electron that really has none, as it does the metal SrVO₃, and VO₂, whose ions really pair.", "With a U, an order of the d orbitals can distort a crystal far more than it really does."], "caution": "Some of these results are doubtful; see the notes after them.", "structure": {"cell": {"a": 3.845, "b": 3.898, "c": 27.655}, "sites": [["Sr", "4i", 0, 0, 0.2988], ["Sr", "4i", 0, 0, 0.4306], ["V", "2a", 0, 0, 0], ["V", "4i", 0, 0, 0.1389], ["O", "2b", 0, 0.5, 0.5], ["O", "2d", 0.5, 0, 0.5], ["O", "4i", 0, 0, 0.0718], ["O", "4i", 0, 0, 0.2078], ["O", "4j", 0.5, 0, 0.1389], ["O", "4j", 0.5, 0, 0.3609]], "relaxed_in": "r²SCAN+U (U = 1 eV on V)", "starting_structure": "a calculated one from the Materials Project"}, "values": {"formation_energy_with_its_atom_put_in_its_element_eV": null, "element_as": null, "change_of_net_moment_muB": null}, "ground_state": {"method": "r²SCAN+U", "program": "dft", "energy_above_hull_meV_per_atom": 10, "magnetic_order": "antiferromagnetic"}, "notes_on_the_results": {"notes": ["Another defect let the crystal relax to a form that is 9 meV per atom lower, so the crystal may be unstable, though in a metal so small a gain may come from the sampling of k-points.", "Its energy isn't settled. The relaxation of its likeliest form didn't finish, and that may lie lower than the rest. The supercell's run with the atom put back didn't finish, so it isn't known how much the crystal itself gains by distorting. It changes the moments of atoms over 5.3 Å away by up to 0.5 μB, so the supercell has left the crystal's magnetic state. In a supercell of 102 atoms that repeats every 8.7 Å, the calculation gave 5.72 eV for the vacancy on Sr2, against fcc Sr (space group Fm-3m, ferromagnetic in r²SCAN, unlike the real metal; the moments lower it by about 8 meV per atom). A lone vacancy's energy in this crystal may be very different, so nothing here counts as a value. A learned potential (PET-OMat) gave DFT its first guess.", "The remaining notes are on the crystal's structure and ground state.", "The crystal's structure is within 0.1 Å of space group I4/mmm.", "The crystal's relaxation began in space group I4/mmm with 17 atoms in the primitive cell, and didn't keep that symmetry.", "The crystal comes out as a metal with its U, which suits insulators: a U favours moments, and an order of charges or orbitals that would open a gap can be missed."]}, "run_times": {"this_property": ["The learned potential PET-OMat, relaxations of a supercell with a vacancy (101 atoms, 2 defect positions): 58 s on 16 vCPUs (Intel Xeon).", "r²SCAN+U relaxation in a fixed cell, with its SCF unconverged, 2 runs (12 k-points, spin-polarised): 22 min (102 atoms) and 25 min (101 atoms, 3 steps) on 16 vCPUs (AMD EPYC).", "r²SCAN+U relaxation in a fixed cell, unfinished, 2 runs (12 k-points, spin-polarised): 5.0 h (101 atoms) and 5.0 h (102 atoms) on 32 vCPUs (AMD EPYC).", "r²SCAN+U relaxation in a fixed cell (101 atoms, 12 k-points, spin-polarised, 18 steps): 2.2 h on 16 vCPUs (Intel Xeon).", "r²SCAN+U single point, 2 runs (spin-polarised): 2.0 min (34 atoms, 420 k-points) and 2.9 h (101 atoms, 140 k-points) on 32 vCPUs.", "r²SCAN+U single point, 2 runs (spin-polarised): 26 s (34 atoms, 36 k-points) and 14 min (101 atoms, 12 k-points) on 16 vCPUs (AMD EPYC).", "Together these used 467 vCPU-hours.", "Its runs, timed or not, include those on the perfect crystal, but not any shared ones behind its element's energy."]}}